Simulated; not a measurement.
{"formula": "Mn3Te4", "space_group": "C2/m", "property": "a calculation that gave no result", "of": {"calculation": "magnetocrystalline anisotropy", "settings": {"functional": "r2SCAN", "self-consistent": false}}, "method": {"name": "magnetocrystalline anisotropy, for the crystal as relaxed in r²SCAN", "program": "dft"}, "notes": ["The remaining notes are on the crystal's structure and ground state.", "r²SCAN can give a metal moments that are too large, or that the real one lacks, and can choose the wrong order.", "r²SCAN's large moments on Mn made several metals' volumes over 5% too large in our tests."], "caution": "The crystal's structure or ground state is in some doubt; see the notes after the results.", "structure": {"cell": {"a": 14.723, "b": 4.103, "c": 7.055, "beta": 120.27}, "sites": [["Mn", "2a", 0, 0, 0], ["Mn", "4i", 0.2626, 0, 0.2422], ["Te", "4i", 0.1168, 0, 0.7866], ["Te", "4i", 0.365, 0, 0.7072]], "relaxed_in": "r²SCAN", "starting_structure": "a calculated one from the Open Quantum Materials Database"}, "ground_state": {"method": "r²SCAN", "program": "dft", "energy_above_hull_meV_per_atom": 46, "magnetic_order": "ferromagnetic", "kind_of_order_is_decided_in_this_method": false}, "notes_on_the_results": {"notes": ["The anisotropy is not settled, since spin–orbit coupling cants the spins or mixes the levels too strongly for second variation to hold. Second variation gives K = 0.83 MJ/m³, which isn't given as a value. Spin–orbit coupling is added to the collinear state by second variation. In r²SCAN the spin moments within atomic spheres are Mn1 4.30, Mn2 4.25, Te1 −0.09, Te2 −0.07 μB. The net spin moment gives μ₀M = 0.82 T. The finest k-mesh has 6,075 points, with 108 empty bands and a smearing of 0.1 eV.", "The remaining notes are on the crystal's structure and ground state.", "The magnetic order is undecided, since the lowest states are too close to rank with confidence."]}, "run_times": {"this_calculation": ["r²SCAN single point with force-theorem magnetic anisotropy, 3 runs (7 atoms, 225 k-points, spin-polarised): from 40 s to 7.1 min (6,075-point k-mesh for the non-self-consistent bands) on 16 vCPUs (AMD EPYC), summing to 9.9 min.", "pymatgen, Ewald sums of magnetic dipoles: 1 s on 4 vCPUs (AMD EPYC).", "Together these used 2.6 vCPU-hours."]}}